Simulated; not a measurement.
{"material": "Al₀.₁₂₅Ga₀.₈₇₅N/In₀.₀₆₂₅Al₀.₇₅Ga₀.₁₈₇₅N on GaN(10−10)", "family": "junctions of wurtzite nitrides and oxides", "design": {"substrate": "GaN", "face": "10-10", "first": "Al0.125Ga0.875N", "second": "In0.0625Al0.75Ga0.1875N"}, "junction": "Al₀.₁₂₅Ga₀.₈₇₅N/In₀.₀₆₂₅Al₀.₇₅Ga₀.₁₈₇₅N on GaN(10−10)", "substrate": "GaN", "face": "10-10", "method": "VASP. Each layer is strained to the substrate's lattice and relaxed in r²SCAN+rVV10. Its band edges are HSE06's, plus the shift that spin–orbit coupling gives the valence edge in r²SCAN. A superlattice of the two, relaxed in r²SCAN, lines them up. An alloy's conduction edge is the centre of its lowest unfolded valley.", "check_against_measurements": {"summary": "Against ten measured wurtzite junctions, all with GaN or ZnO as one side, changes in the barrier for holes were worse than predicting none. That comes from ScAlN on GaN, which missed a second-hand value (Jin et al., 2020, as quoted by Lonergan et al., 2026) by 0.79 eV. Our DFT code gives the same barrier within 0.01, and the cause is unchecked. Scandium was left out of these rules after that was seen. The other nine missed by 0.07 on average, where their measured barriers average only 0.11 and none is over 0.25, so they miss the bar too. Of four barriers for electrons, two came out at about half the measured value, and one at over twice it. Larger barriers are unchecked, and the gaps weren't scored.", "properties": {"barrier for electrons": {"bar": "missed, with only four measured junctions against the six needed, which were 0.18 eV off on barriers that average 0.33", "least_change_taken_as_resolved": "0.35 eV"}, "barrier for holes": {"bar": "missed, with an error in a change of 0.25 eV, or 0.09 without one junction with scandium, where predicting no change has 0.17 and the bar is half of that", "least_change_taken_as_resolved": "0.35 eV"}}, "failed": {"barrier for holes, counting one junction with scandium, which was then left out of the family": "an error in a change of 0.25 eV, against a bar of 0.09 and 0.17 for predicting no change"}}, "limits": "The atoms are at rest and the interfaces abrupt. Each layer is taken as coherent and uniform, whether or not it could be grown so. This method's gaps are mostly too small, by up to about 0.3 eV in cubic III–V compounds, 0.5 in cubic II–VI ones and 0.9 in ZnO, so it can close a narrow gap that is really open. An alloy's small cell can split its top valence bands without any strain, which lifts its valence edge. The small cell also mixes the valleys, so the conduction edge can lie 0.3 eV above the cell's lowest level, and is then uncertain by about 0.1.", "definition": "A barrier is the step in energy that a carrier meets in passing from the first layer into the second, as the mean of the superlattice's two interfaces. For electrons it is the second layer's conduction edge less the first's, and for holes the first layer's valence edge less the second's.", "barriers_eV": {"HSE06": {"electrons": 0.459, "holes": 0.345}, "HSE06 with spin–orbit coupling": {"electrons": 0.459, "holes": 0.335}}, "alignment_as_calculated": "of type I, with both carriers in the first layer, though its smaller barrier is near enough to zero for the method's error to change the type", "first_layer": {"material": "Al0.125Ga0.875N", "cell": "one special quasirandom structure of 32 atoms", "unstrained_a_by_Vegards_law_A": 3.172, "mean_strain_in_plane_percent": 0.41, "strain_along_growth_axis_percent": -0.27, "mean_tensile_stress_in_plane_GPa": 1.6, "mean_bond_lengths_A": {"Al–N": 1.899, "Ga–N": 1.949}, "band_gap_eV": {"HSE06": 3.417, "HSE06 with spin–orbit coupling": 3.418}, "HSE06_valleys_above_conduction_edge_eV": {"Γ": [0.0], "U": [2.02, 2.0, 2.02], "K": [2.81], "M": [3.0, 2.91, 3.0]}, "r2SCAN_splitting_of_top_two_valence_bands_by_strain_and_the_cells_low_symmetry_eV": 0.039, "structure_before_relaxing": {"cell_A": [[10.362, 0.0, 0.0], [0.0, 6.364, 0.0], [0.0, -3.182, 5.481]], "symbols": ["Al", "N", "Ga", "N", "Ga", "N", "Al", "N", "Ga", "N", "Ga", "N", "Ga", "N", "Ga", "N", "Ga", "N", "Ga", "N", "Ga", "N", "Ga", "N", "Ga", "N", "Ga", "N", "Ga", "N", "Ga", "N"], "positions_A": [[1.295, 0.0, 1.827], [3.238, 0.0, 1.827], [3.886, 1.591, 0.913], [0.648, 1.591, 0.913], [1.295, -1.591, 4.567], [3.238, -1.591, 4.567], [3.886, 0.0, 3.654], [0.648, 0.0, 3.654], [1.295, 3.182, 1.827], [3.238, 3.182, 1.827], [3.886, 4.773, 0.913], [0.648, 4.773, 0.913], [1.295, 1.591, 4.567], [3.238, 1.591, 4.567], [3.886, 3.182, 3.654], [0.648, 3.182, 3.654], [6.476, 0.0, 1.827], [8.419, 0.0, 1.827], [9.067, 1.591, 0.913], [5.829, 1.591, 0.913], [6.476, -1.591, 4.567], [8.419, -1.591, 4.567], [9.067, 0.0, 3.654], [5.829, 0.0, 3.654], [6.476, 3.182, 1.827], [8.419, 3.182, 1.827], [9.067, 4.773, 0.913], [5.829, 4.773, 0.913], [6.476, 1.591, 4.567], [8.419, 1.591, 4.567], [9.067, 3.182, 3.654], [5.829, 3.182, 3.654]]}, "structure_after_relaxing": {"cell_A": [[10.362, 0.0, 0.0], [0.0, 6.364, 0.0], [0.0, -3.182, 5.479]], "symbols": ["Al", "N", "Ga", "N", "Ga", "N", "Al", "N", "Ga", "N", "Ga", "N", "Ga", "N", "Ga", "N", "Ga", "N", "Ga", "N", "Ga", "N", "Ga", "N", "Ga", "N", "Ga", "N", "Ga", "N", "Ga", "N"], "positions_A": [[1.3, 0.0, 1.828], [3.205, -0.0, 1.865], [3.873, 1.584, 0.917], [0.676, 1.553, 0.935], [1.302, -1.588, 4.564], [3.26, -1.557, 4.544], [3.866, -0.0, 3.647], [0.67, 0.0, 3.615], [1.291, 3.182, 1.824], [3.24, 3.182, 1.824], [3.873, 4.78, 0.917], [0.676, 4.811, 0.935], [1.302, 1.588, 4.564], [3.26, 1.557, 4.544], [3.882, 3.182, 3.656], [0.654, 3.182, 3.659], [6.465, 0.0, 1.833], [8.416, -0.0, 1.826], [9.074, 1.586, 0.915], [5.827, 1.589, 0.917], [6.463, -1.582, 4.562], [8.422, -1.586, 4.563], [9.076, -0.0, 3.65], [5.769, 0.0, 3.653], [6.473, 3.182, 1.823], [8.431, 3.182, 1.82], [9.074, 4.778, 0.915], [5.827, 4.775, 0.917], [6.463, 1.582, 4.562], [8.422, 1.586, 4.563], [9.063, 3.182, 3.656], [5.836, 3.182, 3.656]]}}, "second_layer": {"material": "In0.0625Al0.75Ga0.1875N", "cell": "one special quasirandom structure of 32 atoms", "unstrained_a_by_Vegards_law_A": 3.144, "mean_strain_in_plane_percent": 1.84, "strain_along_growth_axis_percent": -1.07, "mean_tensile_stress_in_plane_GPa": 7.0, "mean_bond_lengths_A": {"Al–N": 1.912, "Ga–N": 1.964, "In–N": 2.102}, "band_gap_eV": {"HSE06": 4.221, "HSE06 with spin–orbit coupling": 4.212}, "HSE06_valleys_above_conduction_edge_eV": {"Γ": [0.0], "U": [1.44, 1.4, 1.43], "K": [1.77], "M": [2.41, 2.19, 2.36]}, "r2SCAN_splitting_of_top_two_valence_bands_by_strain_and_the_cells_low_symmetry_eV": 0.025, "structure_before_relaxing": {"cell_A": [[10.362, 0.0, 0.0], [0.0, 6.364, 0.0], [0.0, -3.182, 5.386]], "symbols": ["In", "N", "Al", "N", "Al", "N", "Al", "N", "Ga", "N", "Al", "N", "Al", "N", "Ga", "N", "Al", "N", "Al", "N", "Ga", "N", "Al", "N", "Al", "N", "Al", "N", "Al", "N", "Al", "N"], "positions_A": [[1.295, 0.0, 1.795], [3.238, 0.0, 1.795], [3.886, 1.591, 0.898], [0.648, 1.591, 0.898], [1.295, -1.591, 4.489], [3.238, -1.591, 4.489], [3.886, 0.0, 3.591], [0.648, 0.0, 3.591], [1.295, 3.182, 1.795], [3.238, 3.182, 1.795], [3.886, 4.773, 0.898], [0.648, 4.773, 0.898], [1.295, 1.591, 4.489], [3.238, 1.591, 4.489], [3.886, 3.182, 3.591], [0.648, 3.182, 3.591], [6.476, 0.0, 1.795], [8.419, 0.0, 1.795], [9.067, 1.591, 0.898], [5.829, 1.591, 0.898], [6.476, -1.591, 4.489], [8.419, -1.591, 4.489], [9.067, 0.0, 3.591], [5.829, 0.0, 3.591], [6.476, 3.182, 1.795], [8.419, 3.182, 1.795], [9.067, 4.773, 0.898], [5.829, 4.773, 0.898], [6.476, 1.591, 4.489], [8.419, 1.591, 4.489], [9.067, 3.182, 3.591], [5.829, 3.182, 3.591]]}, "structure_after_relaxing": {"cell_A": [[10.362, 0.0, 0.0], [0.0, 6.364, 0.0], [0.0, -3.182, 5.387]], "symbols": ["In", "N", "Al", "N", "Al", "N", "Al", "N", "Ga", "N", "Al", "N", "Al", "N", "Ga", "N", "Al", "N", "Al", "N", "Ga", "N", "Al", "N", "Al", "N", "Al", "N", "Al", "N", "Al", "N"], "positions_A": [[1.333, -0.004, 1.777], [3.472, -0.003, 1.778], [3.939, 1.605, 0.889], [0.547, 1.68, 0.825], [1.259, -1.572, 4.492], [3.218, -1.549, 4.503], [3.923, 0.003, 3.613], [0.575, 0.002, 3.727], [1.276, 3.184, 1.78], [3.279, 3.184, 1.741], [3.947, 4.758, 0.886], [0.536, 4.683, 0.821], [1.26, 1.572, 4.493], [3.212, 1.548, 4.507], [3.875, 3.179, 3.604], [0.643, 3.18, 3.646], [6.465, 0.002, 1.795], [8.412, 0.001, 1.789], [9.017, 1.604, 0.899], [5.852, 1.603, 0.94], [6.495, -1.591, 4.481], [8.459, -1.596, 4.472], [9.032, 0.006, 3.606], [5.84, 0.037, 3.597], [6.485, 3.182, 1.796], [8.403, 3.181, 1.798], [9.004, 4.76, 0.894], [5.872, 4.763, 0.902], [6.489, 1.59, 4.487], [8.401, 1.596, 4.472], [9.055, 3.176, 3.596], [5.859, 3.146, 3.588]]}}, "superlattice_before_relaxing": {"cell_A": [[10.362, 0.0, 0.0], [0.0, 6.364, 0.0], [0.0, 0.0, 21.733]], "symbols": ["Al", "N", "Ga", "N", "Ga", "N", "Al", "N", "Ga", "N", "Ga", "N", "Ga", "N", "Ga", "N", "Ga", "N", "Ga", "N", "Ga", "N", "Ga", "N", "Ga", "N", "Ga", "N", "Ga", "N", "Ga", "N", "Al", "N", "Ga", "N", "Ga", "N", "Al", "N", "Ga", "N", "Ga", "N", "Ga", "N", "Ga", "N", "Ga", "N", "Ga", "N", "Ga", "N", "Ga", "N", "Ga", "N", "Ga", "N", "Ga", "N", "Ga", "N", "In", "N", "Al", "N", "Al", "N", "Al", "N", "Ga", "N", "Al", "N", "Al", "N", "Ga", "N", "Al", "N", "Al", "N", "Ga", "N", "Al", "N", "Al", "N", "Al", "N", "Al", "N", "Al", "N", "In", "N", "Al", "N", "Al", "N", "Al", "N", "Ga", "N", "Al", "N", "Al", "N", "Ga", "N", "Al", "N", "Al", "N", "Ga", "N", "Al", "N", "Al", "N", "Al", "N", "Al", "N", "Al", "N"], "positions_A": [[1.3, -0.0, 1.828], [3.205, -0.0, 1.865], [3.873, 1.584, 0.917], [0.676, 1.553, 0.935], [1.302, 4.776, 4.564], [3.26, 4.807, 4.544], [3.866, -0.0, 3.647], [0.67, 0.0, 3.615], [1.291, 3.182, 1.824], [3.24, 3.182, 1.824], [3.873, 4.78, 0.917], [0.676, 4.811, 0.935], [1.302, 1.588, 4.564], [3.26, 1.557, 4.544], [3.882, 3.182, 3.656], [0.654, 3.182, 3.659], [6.465, -0.0, 1.833], [8.416, 6.364, 1.826], [9.074, 1.586, 0.915], [5.827, 1.589, 0.917], [6.463, 4.782, 4.562], [8.422, 4.778, 4.563], [9.076, 6.364, 3.65], [5.769, 0.0, 3.653], [6.473, 3.182, 1.823], [8.431, 3.182, 1.82], [9.074, 4.778, 0.915], [5.827, 4.775, 0.917], [6.463, 1.582, 4.562], [8.422, 1.586, 4.563], [9.063, 3.182, 3.656], [5.836, 3.182, 3.656], [1.3, 3.182, 7.308], [3.205, 3.182, 7.344], [3.873, 4.766, 6.396], [0.676, 4.735, 6.414], [1.302, 1.594, 10.043], [3.26, 1.625, 10.023], [3.866, 3.182, 9.126], [0.67, 3.182, 9.094], [1.291, 0.0, 7.303], [3.24, -0.0, 7.303], [3.873, 1.598, 6.396], [0.676, 1.629, 6.414], [1.302, 4.77, 10.043], [3.26, 4.739, 10.023], [3.882, 6.364, 9.135], [0.654, 0.0, 9.138], [6.465, 3.182, 7.312], [8.416, 3.182, 7.305], [9.074, 4.768, 6.394], [5.827, 4.771, 6.396], [6.463, 1.6, 10.041], [8.422, 1.596, 10.042], [9.076, 3.182, 9.13], [5.769, 3.182, 9.132], [6.473, 0.0, 7.302], [8.431, -0.0, 7.299], [9.074, 1.596, 6.394], [5.827, 1.593, 6.396], [6.463, 4.764, 10.041], [8.422, 4.768, 10.042], [9.063, 6.364, 9.135], [5.836, 0.0, 9.135], [1.333, 6.36, 12.735], [3.472, 6.361, 12.737], [3.939, 1.605, 11.847], [0.547, 1.68, 11.783], [1.259, 4.792, 15.45], [3.218, 4.815, 15.461], [3.923, 0.003, 14.571], [0.575, 0.002, 14.685], [1.276, 3.184, 12.739], [3.279, 3.184, 12.699], [3.947, 4.758, 11.844], [0.536, 4.683, 11.779], [1.26, 1.572, 15.452], [3.212, 1.548, 15.465], [3.875, 3.179, 14.563], [0.643, 3.18, 14.604], [6.465, 0.002, 12.753], [8.412, 0.001, 12.747], [9.017, 1.604, 11.858], [5.852, 1.603, 11.898], [6.495, 4.773, 15.439], [8.459, 4.768, 15.43], [9.032, 0.006, 14.564], [5.84, 0.037, 14.555], [6.485, 3.182, 12.754], [8.403, 3.181, 12.757], [9.004, 4.76, 11.852], [5.872, 4.763, 11.86], [6.489, 1.59, 15.445], [8.401, 1.596, 15.43], [9.055, 3.176, 14.554], [5.859, 3.146, 14.546], [1.333, 3.178, 18.123], [3.472, 3.179, 18.124], [3.939, 4.787, 17.235], [0.547, 4.862, 17.17], [1.259, 1.61, 20.838], [3.218, 1.633, 20.849], [3.923, 3.185, 19.958], [0.575, 3.184, 20.073], [1.276, 0.002, 18.126], [3.279, 0.002, 18.086], [3.947, 1.576, 17.232], [0.536, 1.501, 17.167], [1.26, 4.754, 20.839], [3.212, 4.73, 20.852], [3.875, 6.361, 19.95], [0.643, 6.362, 19.991], [6.465, 3.184, 18.141], [8.412, 3.183, 18.134], [9.017, 4.786, 17.245], [5.852, 4.785, 17.285], [6.495, 1.591, 20.827], [8.459, 1.586, 20.817], [9.032, 3.188, 19.952], [5.84, 3.219, 19.943], [6.485, 0.0, 18.142], [8.403, 6.363, 18.144], [9.004, 1.578, 17.239], [5.872, 1.581, 17.248], [6.489, 4.772, 20.832], [8.401, 4.778, 20.818], [9.055, 6.358, 19.942], [5.859, 6.328, 19.933]]}, "superlattice_after_relaxing": {"cell_A": [[10.362, 0.0, 0.0], [0.0, 6.364, 0.0], [0.0, 0.0, 21.733]], "symbols": ["Al", "N", "Ga", "N", "Ga", "N", "Al", "N", "Ga", "N", "Ga", "N", "Ga", "N", "Ga", "N", "Ga", "N", "Ga", "N", "Ga", "N", "Ga", "N", "Ga", "N", "Ga", "N", "Ga", "N", "Ga", "N", "Al", "N", "Ga", "N", "Ga", "N", "Al", "N", "Ga", "N", "Ga", "N", "Ga", "N", "Ga", "N", "Ga", "N", "Ga", "N", "Ga", "N", "Ga", "N", "Ga", "N", "Ga", "N", "Ga", "N", "Ga", "N", "In", "N", "Al", "N", "Al", "N", "Al", "N", "Ga", "N", "Al", "N", "Al", "N", "Ga", "N", "Al", "N", "Al", "N", "Ga", "N", "Al", "N", "Al", "N", "Al", "N", "Al", "N", "Al", "N", "In", "N", "Al", "N", "Al", "N", "Al", "N", "Ga", "N", "Al", "N", "Al", "N", "Ga", "N", "Al", "N", "Al", "N", "Ga", "N", "Al", "N", "Al", "N", "Al", "N", "Al", "N", "Al", "N"], "positions_A": [[1.306, -0.002, 1.847], [3.214, -0.003, 1.868], [3.862, 1.584, 0.912], [0.698, 1.538, 0.942], [1.306, 4.777, 4.556], [3.268, 4.808, 4.546], [3.876, -0.001, 3.648], [0.673, -0.0, 3.621], [1.292, 3.185, 1.818], [3.247, 3.186, 1.824], [3.875, 4.78, 0.906], [0.687, 4.828, 0.938], [1.307, 1.587, 4.555], [3.269, 1.556, 4.544], [3.889, 3.183, 3.655], [0.659, 3.182, 3.652], [6.464, -0.005, 1.819], [8.419, 6.365, 1.817], [9.09, 1.582, 0.902], [5.823, 1.587, 0.907], [6.468, 4.781, 4.559], [8.426, 4.777, 4.561], [9.078, 6.364, 3.645], [5.777, -0.003, 3.644], [6.474, 3.187, 1.802], [8.439, 3.182, 1.802], [9.077, 4.783, 0.893], [5.843, 4.777, 0.859], [6.467, 1.584, 4.555], [8.426, 1.587, 4.56], [9.066, 3.182, 3.647], [5.843, 3.185, 3.642], [1.305, 3.182, 7.272], [3.211, 3.182, 7.349], [3.878, 4.768, 6.402], [0.68, 4.739, 6.399], [1.299, 1.623, 10.001], [3.28, 1.63, 10.073], [3.866, 3.182, 9.137], [0.672, 3.182, 9.029], [1.293, -0.0, 7.293], [3.245, 0.0, 7.317], [3.879, 1.595, 6.401], [0.68, 1.625, 6.398], [1.3, 4.741, 10.003], [3.281, 4.734, 10.074], [3.88, 6.364, 9.156], [0.666, -0.001, 9.13], [6.467, 3.182, 7.314], [8.418, 3.182, 7.31], [9.077, 4.769, 6.396], [5.832, 4.773, 6.397], [6.468, 1.603, 10.047], [8.421, 1.599, 10.074], [9.077, 3.182, 9.14], [5.77, 3.183, 9.136], [6.478, -0.0, 7.31], [8.438, -0.0, 7.313], [9.077, 1.595, 6.396], [5.833, 1.591, 6.395], [6.467, 4.762, 10.054], [8.421, 4.765, 10.076], [9.065, 6.363, 9.158], [5.837, -0.001, 9.147], [1.318, 6.365, 12.716], [3.456, 6.365, 12.735], [3.947, 1.605, 11.853], [0.527, 1.698, 11.771], [1.257, 4.789, 15.457], [3.214, 4.814, 15.457], [3.912, 0.004, 14.569], [0.575, 0.003, 14.686], [1.277, 3.181, 12.741], [3.274, 3.181, 12.697], [3.946, 4.759, 11.856], [0.528, 4.666, 11.773], [1.258, 1.575, 15.46], [3.207, 1.55, 15.462], [3.87, 3.178, 14.562], [0.638, 3.179, 14.607], [6.467, 0.006, 12.767], [8.413, 0.001, 12.755], [9.002, 1.609, 11.866], [5.854, 1.603, 11.908], [6.489, 4.773, 15.441], [8.457, 4.768, 15.432], [9.032, 0.006, 14.571], [5.832, 0.039, 14.563], [6.484, 3.177, 12.772], [8.398, 3.181, 12.771], [9.002, 4.755, 11.869], [5.856, 4.762, 11.92], [6.485, 1.589, 15.451], [8.399, 1.596, 15.434], [9.053, 3.175, 14.562], [5.855, 3.142, 14.557], [1.318, 3.179, 18.182], [3.458, 3.179, 18.117], [3.931, 4.785, 17.228], [0.548, 4.853, 17.185], [1.265, 1.581, 20.881], [3.198, 1.631, 20.794], [3.924, 3.185, 19.945], [0.562, 3.185, 20.164], [1.274, 0.001, 18.133], [3.273, 0.002, 18.07], [3.939, 1.579, 17.226], [0.538, 1.51, 17.182], [1.266, 4.784, 20.882], [3.19, 4.733, 20.795], [3.875, 6.361, 19.927], [0.63, 6.362, 20.0], [6.464, 3.183, 18.138], [8.414, 3.183, 18.134], [9.016, 4.785, 17.244], [5.846, 4.782, 17.285], [6.485, 1.586, 20.818], [8.454, 1.58, 20.782], [9.026, 3.188, 19.953], [5.838, 3.218, 19.936], [6.481, 0.0, 18.132], [8.398, 6.363, 18.131], [9.004, 1.579, 17.239], [5.866, 1.583, 17.249], [6.481, 4.777, 20.815], [8.396, 4.783, 20.781], [9.053, 6.358, 19.921], [5.855, 6.328, 19.918]]}, "run_times": ["r²SCAN+rVV10 relaxation of a strained layer in VASP, 2 runs (32 atoms): 1,357 to 1,416 s each on 16 vCPUs (AMD EPYC, Intel Xeon).", "r²SCAN and HSE06 levels of a strained layer in VASP, 2 runs (32 atoms): 1,695 to 2,131 s each on 16 vCPUs (AMD EPYC).", "r²SCAN levels of a strained layer, without and with spin–orbit coupling, in VASP, 2 runs (32 atoms): 413 to 1,499 s each on 16 vCPUs (AMD EPYC, Intel Xeon).", "r²SCAN relaxation of the superlattice in VASP (128 atoms): 1,801 s on 60 vCPUs (Intel Xeon)."]}